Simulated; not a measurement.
{"formula": "K2PO4", "space_group": "P2_1/c", "property": "spin–orbit splittings at the band edges", "method": {"name": "r²SCAN with spin–orbit coupling", "program": "dft", "known_error": "In our tests on 11 semiconductors with no atom heavier than tellurium, r²SCAN's split-off energies were typically 5% under the measured ones (in Carrier and Wei, arXiv:cond-mat/0403409), while its gaps are usually too narrow, and its spin splittings have had only one test against measurement (Sakano et al., arXiv:1205.3005)."}, "notes": ["The bands, and so the gap, were made self-consistent with spin–orbit coupling, with no atom moved.", "The crystal has an inversion, which with time reversal keeps every level twofold, so no band's spins are split.", "Coordinates of k are in the reciprocal axes of the conventional cell.", "The remaining notes are on the crystal's structure and ground state.", "The gap in r²SCAN is typically 20 to 30% too narrow, by our tests."], "values": {"r²SCAN_gap_without_the_coupling_eV": 4.3, "r²SCAN_gap_with_the_coupling_eV": 4.3, "valence_top_at": "near k = (0.08, 0, −0.42)", "conduction_bottom_at": "zone-boundary point k = (0.5, 0, 0)", "valence_spin_splitting_meV": 0, "valence_spin_splitting_coefficient_α_eV_Å": 0, "conduction_spin_splitting_meV": 0, "conduction_spin_splitting_coefficient_α_eV_Å": 0}, "structure": {"cell": {"a": 5.886, "b": 10.195, "c": 7.349, "beta": 99.56}, "sites": [["K", "4e", 0.2379, 0.23, 0.4734], ["K", "4e", 0.2519, 0.5841, 0.3285], ["P", "4e", 0.277, 0.5756, 0.7796], ["O", "4e", 0.0688, 0.651, 0.8177], ["O", "4e", 0.2248, 0.0536, 0.1793], ["O", "4e", 0.3913, 0.5378, 0.9995], ["O", "4e", 0.4568, 0.6557, 0.7042]], "relaxed_in": "r²SCAN", "starting_structure": "a calculated one from the Materials Project"}, "ground_state": {"method": "r²SCAN", "program": "dft", "energy_above_hull_meV_per_atom": 36, "magnetic_order": "none"}, "notes_on_the_results": {"notes": ["Without the coupling, neither edge is a threefold level that lies clear of the other bands, so no split-off energy is given."]}, "run_times": {"this_property": ["r²SCAN+SOC single point with band energies (28 atoms, 24 k-points, with a search for the band edges over many further k-points): 29 s on 16 vCPUs (AMD EPYC)."]}}